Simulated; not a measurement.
{"formula": "Cs3IO5", "space_group": "Cmcm", "property": "point defect", "of": {"defect": "interstitial H"}, "method": {"name": "r²SCAN supercell at one k-point, searched from several starting structures in PBEsol, corrected for its size, and set against HSE06's band edges", "program": "VASP 6.6.1, with our DFT code for the band edges and the permittivity, and pydefect 0.10.1 for the correction"}, "notes": ["Charges from +1 to −1 were calculated, in a supercell of 54 atoms whose images lie 9.7 Å apart. There, at one mean-value k-point, away from Γ, VASP relaxed eleven defect structures with PBEsol, and then, with r²SCAN, the best at each charge that the defect held. A relaxation stops, often at its first step in the second functional, once it is predicted to gain under 4 meV more in the first or 8 meV in the second, and that gain is counted. One that runs out of steps may have up to 50 meV left. The size correction (after Kumagai and Oba) uses a static permittivity of 7.9 to 9.3 by axis.", "Only its likeliest places were calculated, so a lower one may have been missed. Only the nearest neighbours are listed, so longer bonds may be left out.", "The remaining notes are on the crystal's structure and ground state.", "The gap in r²SCAN is typically 20 to 30% too narrow, by our tests."], "caution": "Some of these results are doubtful; see the notes after them.", "values": {"stable_charges": null, "transition_levels": null, "formation_energy_with_fermi_level_at_valence_band_top_eV": null, "formation_energy_with_fermi_level_in_mid_gap_eV": null}, "structure": {"cell": {"a": 9.696, "b": 8.817, "c": 9.321}, "sites": [["Cs", "4c", 0, 0.2008, 0.25], ["Cs", "8e", 0.2711, 0, 0], ["I", "4c", 0, 0.7415, 0.25], ["O", "4c", 0, 0.5339, 0.25], ["O", "8f", 0, 0.1685, 0.5722], ["O", "8g", 0.1921, 0.7481, 0.25]], "relaxed_in": "r²SCAN", "starting_structure": "a calculated one from the Materials Cloud three-dimensional crystals database, as copied in the data set Massive Atomic Diversity"}, "ground_state": {"method": "r²SCAN", "program": "our DFT code", "energy_above_hull_meV_per_atom": 0, "magnetic_order": "none"}, "notes_on_the_results": {"notes": ["The band edges are HSE06's, by our DFT code, 4.0 eV apart. Aligned by the mean electrostatic potential, HSE06's valence-band top lies 0.86 eV below r²SCAN's, and its conduction-band bottom 0.34 eV above r²SCAN's, whose gap is 2.77 eV with the supercell's settings. These values leave out spin–orbit coupling, which hardly changes the ground state's gap. Unless it is said below, a deep level stays put while those edges move, so its depth changes by that edge's shift.", "The defect's levels aren't settled, since at a charge of +1 a run didn't finish or didn't settle.", "The study goes on without counting those runs of the defect, so none of the numbers below is settled. As the Fermi level rises through the gap, the defect's charge goes from +1 to 0, then −1. (+1/0) lies 2.28 eV above the valence-band top and 1.70 eV below the conduction-band bottom. (0/−1) lies 2.44 eV above the valence-band top and 1.54 eV below the conduction-band bottom. A missing state could only deepen the acceptor level.", "At a charge of +1, it has 1 O at 0.97 Å. At a charge of 0, with one unpaired electron and 81% of the atoms' spin on two O and one I, it has 1 O at 0.97 Å, and one O atom has moved 0.7 Å off its site. At a charge of −1, it has 1 O at 0.97 Å.", "Formation energy, not settled: 1.23 eV with the Fermi level in mid-gap (−0.76 eV at the valence-band top and −0.02 eV at the conduction-band bottom), with a chemical potential, counted from the element at 0 K, of −1.72 eV for H, in equilibrium with solid Cs₅IO₆ (structure by analogy), solid CsI from the Materials Project and solid CsOH from the Materials Project. By these energies the crystal can't form from I₂ and O₂ at 1000 K and 1 bar (−1.06 eV for I and −1.10 eV for O), so the growth that needs the least of those gases is taken, whether or not it is the best. Steam and other gaseous compounds are counted only as solids at 0 K, so in a crystal that hydrogen reduces easily the true energy is higher. Where the energy is below zero, the defect would form until it had moved the Fermi level. From H₂ gas at 1000 K and 1 bar, whatever else that would form, H⁺ costs −1.77 eV with the Fermi level at the valence-band top.", "At a charge of 0 the defect can capture a hole from the valence-band top, which frees 2.28 eV. Its luminescence isn't settled, since its levels aren't, so these numbers are only for information. The atoms then move, by 5.5 amu^½ Å in mass-weighted distance, and give 1.62 eV to phonons, so the emission peaks at 0.67 eV. Of that relaxation, 0.28 eV is the correction for the cell's size, mostly for the ions' polarisation beyond it. The motion and its forces are only those within the cell. By the forces that set off that motion, the phonons' mean energy is 39 meV, and so the Huang–Rhys factor is 42. That makes the band 0.59 eV wide at half its height in the cold, and 0.74 eV at 300 K. The two states' parabolas cross 0.07 eV up, which is the classical barrier to capture without light. Any error in HSE06's gap passes into these energies.", "At a charge of +1 at least one starting structure didn't settle, or rearranged the whole cell, and is left out. In r²SCAN the lowest state at a charge of −1 came from the proton's own structure, and lies 1.21 eV below the best from the other starting structures. From +1 to that state the H stays bonded to O, and one I–O bond lengthens from 2.06 to 2.56 Å."], "on_the_method": {"known_error": "This sort of defect wasn't checked systematically, but donors' levels deeper than 0.1 eV were 0.4 eV from measured ones on average, and anion vacancies' 0.6 eV; formation energies were 0.5 eV off for Schottky and Frenkel pairs, nearly all in halides, and a like calculation of neutral oxygen vacancies was 0.8 eV off."}}, "run_times": {"this_property": ["Our DFT code, r²SCAN single point (18 atoms, 32 k-points): 17 s on 4 vCPUs (AMD EPYC).", "Our DFT code, HSE06 single point (18 atoms, 32 k-points): 71 s on 16 vCPUs (AMD EPYC).", "Our DFT code, r²SCAN single point with band energies (18 atoms, 64 k-points, bands at 4 k-points): 28 s on 4 vCPUs (AMD EPYC).", "Our DFT code, r²SCAN DFPT Γ-point phonons, permittivity and Born charges with their ground state (18 atoms, 36 k-points, further k-points of its own for the field's response): 55 s on 16 vCPUs (Intel Xeon).", "pydefect, finite-size charge corrections, 13 runs: 2 to 3 s each on 4 vCPUs, summing to 27 s.", "Its runs, timed or not, include those on the perfect crystal, and any on an element, but not those behind its hull of competing phases."]}}